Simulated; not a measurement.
{"formula": "SrRuAl4", "space_group": "Pmma", "property": "optical response and colour of a metal", "method": {"name": "r²SCAN", "program": "dft", "known_error": "In our tests on 21 metals, its reflectance near 633 nm missed the measured one by 4 percentage points in the median, but by 19 to 28 in copper, TiN and AuAl₂, and in an earlier test by 38 in VN."}, "notes": ["The spectrum is that of independent particles, without local fields or spin–orbit coupling. The free electrons' damping isn't calculated, but taken as 0.1 eV. The transitions between bands are smeared by 0.1 eV, and their lifetimes, which would smooth peaks and dips, are left out.", "A reflectance is a flat surface's at normal incidence, and the colour is that of its mirror reflection in daylight. They and ε are means over polarisations. The film is free-standing and has that mean ε, and the sunlight is AM1.5G. The sphere is far smaller than the wavelength, and a value for a range is a mean over photon energy. The dip is the lowest clear local minimum from 390 to 750 nm, and its place is only rough.", "The lowest plasmon is taken as the first energy at which ε₁ rises through zero with an ε₂ under 2, or under 5 if that zero is sharp. The strongest peak of energy loss can lie far higher. Over 8 eV ε₁ often grazes zero, so the plasmon can be many eV wide, and another zero could have counted. Its energy hasn't been tested against measurement."], "values": {"unscreened_plasma_energy_of_free_electrons_eV": 4.08, "least_unscreened_plasma_energy_over_polarisations_eV": 2.32, "polarisation_of_plasmon_and_onset": "along b", "lowest_plasmon_eV": 14.44, "interband_onset_eV": null, "reflectance_percent": {"450 nm": 49, "550 nm": 49, "633 nm": 45, "650 nm": 44}, "permittivity_at_633_nm": {"ε1": 8.2, "ε2": 17}, "dip_in_reflectance": {"wavelength_nm": 710, "reflectance_percent": 40}, "interband_ε2": {"0.5 eV": 30, "0.75 eV": 23, "1 eV": 15, "1.25 eV": 13, "1.5 eV": 13, "2 eV": 17, "3 eV": 14, "5 eV": 8.9}, "colour_CIELAB": {"L*": 75, "a*": -2, "b*": -1, "C*": 2}, "sunlight_absorbed_by_an_opaque_piece_percent": 48, "daylight_through_a_10_nm_film_percent": 25, "width_of_hyperbolic_range_eV": 0.0, "absorption_of_a_small_sphere_in_water_um2_per_um3": {"400 to 700 nm": 14, "700 to 1350 nm": 8.5}, "mean_interband_ε2_from_800_to_2500_nm": 18}, "structure": {"cell": {"a": 7.872, "b": 4.143, "c": 7.405}, "sites": [["Sr", "2e", 0.25, 0, 0.3896], ["Ru", "2e", 0.25, 0, 0.821], ["Al", "2a", 0, 0, 0], ["Al", "2f", 0.25, 0.5, 0.0483], ["Al", "4j", 0.0726, 0.5, 0.7287]], "relaxed_in": "r²SCAN", "starting_structure": "a calculated one from the Alexandria database"}, "ground_state": {"method": "r²SCAN", "program": "dft", "energy_above_hull_meV_per_atom": 86, "magnetic_order": "none"}, "notes_on_the_results": {"notes": ["The free electrons' plasma energy is 4.08 eV (4.3 along a, 5.1 along b and 2.3 along c). The plasmon is given for light polarised along b, where the crystal conducts best. That polarisation's ε₁ first rises through zero at 1.42 eV, but with an ε₂ of 7.7 that is too damped to count as a plasmon. The lowest zero that is sharp, or has little loss, is the plasmon at 14.44 eV.", "Up to 8 eV, the mean ε₂ of the transitions between bands has a local peak of 18 at 2.2 eV. For light polarised along b, the ε₂ of the transitions between bands is already over 1 at 0.3 eV, the lowest energy that is looked at, so no onset is given. A clear window, in which it stays under 1 just above the plasmon, is looked for only where the plasmon lies under 5 eV.", "At 633 nm, by axis, ε is 8.1 + 14i along a, 9.9 + 13i along b and 6.6 + 24i along c. Depending on the polarisation, it reflects 42% along a, 41% along b and 53% along c, a contrast of 12 points.", "Between 0.5 and 5 eV, a small sphere of it in water absorbs with its most prominent peak at 1.42 eV, where its cross-section for each volume is 11 μm² per μm³ and ε is −0.04 + 7.7i for the polarisation that absorbs most. By 5 eV that cross-section has risen further, to 59. The sphere's plasmon needs ε₁ near −3.5 and a small ε₂.", "From 0.42 eV to 1.59 eV, ε₁ is negative for one polarisation and positive for another, and that is the widest of several such stretches. But to count as hyperbolic it has to be larger in size than ε₂ in both, and no such range is 0.05 eV wide. Within that stretch it comes nearest at 1.20 eV, where ε is −8.7 + 15i along a, −7.6 + 8.0i along b and 15 + 18i along c."]}, "run_times": {"this_property": ["r²SCAN single point with independent-particle optics (12 atoms, 270 k-points, 135-point k-mesh for the optics, 130 bands, k·p interpolation between the k-points): 84 s on 4 vCPUs (AMD EPYC)."]}}